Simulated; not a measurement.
{"formula": "C10H18O3", "space_group": "P-1", "property": "refractive index and optical absorption", "method": {"name": "r²SCAN+rVV10 by independent particles, moved to HSE06's gap, without excitons, local fields, phonons or spin–orbit coupling", "program": "dft", "known_error": "In our tests on three crystals of molecules or rare-gas atoms the refractive index was 6 to 9% too high, partly because their relaxed cells are denser than the measured ones."}, "notes": ["The onsets rest on HSE06's gap, which is too narrow in such crystals, and leave out excitons, which lower a real edge and so take back much of that error, or reverse it. In our two tests, that gap lay 0.3 and 0.4 eV above the measured edge of absorption.", "Coordinates of k are in the reciprocal axes of the conventional cell.", "The remaining notes are on the crystal's structure and ground state.", "In a crystal of molecules, the gap in r²SCAN+rVV10 was typically 35 to 45% narrower than by G₀W₀ in our tests."], "values": {"refractive_index_at_long_wavelengths": 1.58, "electronic_permittivity": 2.51, "refractive_index_at_589_nm": 1.6, "refractive_index_at_589_nm_by_polarisation": {"at 9° from b": 1.57, "at 23° from c": 1.6, "at 26° from a": 1.62}, "birefringence_at_long_wavelengths": 0.052, "birefringence_at_589_nm": 0.055, "abbe_number": 71, "onset_of_direct_absorption_at_1_per_μm_eV": 7.11, "onset_above_band_gap_eV": 0.36, "onset_of_direct_absorption_at_10_per_μm_eV": 7.98, "direct_absorption_at_589_nm_per_μm": 0, "efficiency_of_an_ideal_solar_cell_0.5_μm_thick_by_direct_absorption_percent": 0.0}, "structure": {"cell": {"a": 5.62, "b": 6.119, "c": 15.518, "alpha": 88.33, "beta": 92.39, "gamma": 63.1}, "sites": [["C", "2i", 0.011, 0.293, 0.4166], ["C", "2i", 0.1954, 0.5861, 0.7381], ["C", "2i", 0.2361, 0.6164, 0.643], ["C", "2i", 0.2398, 0.8667, 0.0974], ["C", "2i", 0.2814, 0.4143, 0.9201], ["C", "2i", 0.3529, 0.7104, 0.2972], ["C", "2i", 0.4092, 0.0523, 0.8284], ["C", "2i", 0.4555, 0.3635, 0.6224], ["C", "2i", 0.4777, 0.4207, 0.7793], ["C", "2i", 0.4813, 0.2536, 0.8566], ["H", "2i", 0.0647, 0.4985, 0.7438], ["H", "2i", 0.0997, 0.7614, 0.7682], ["H", "2i", 0.1241, 0.2369, 0.5381], ["H", "2i", 0.0753, 0.4922, 0.8929], ["H", "2i", 0.0895, 0.9866, 0.1395], ["H", "2i", 0.1802, 0.7288, 0.0762], ["H", "2i", 0.2155, 0.1274, 0.7923], ["H", "2i", 0.2346, 0.9787, 0.0404], ["H", "2i", 0.2017, 0.6487, 0.3083], ["H", "2i", 0.3223, 0.7437, 0.6336], ["H", "2i", 0.2947, 0.3075, 0.9795], ["H", "2i", 0.3222, 0.5665, 0.9376], ["H", "2i", 0.2492, 0.9097, 0.2871], ["H", "2i", 0.3994, 0.9469, 0.8852], ["H", "2i", 0.4832, 0.0347, 0.6099], ["H", "2i", 0.4416, 0.0757, 0.2123], ["H", "2i", 0.4492, 0.6318, 0.4369], ["H", "2i", 0.5577, 0.5401, 0.8056], ["O", "2i", 0.0379, 0.7265, 0.5022], ["O", "2i", 0.2332, 0.2451, 0.3923], ["O", "2i", 0.3354, 0.1995, 0.6142]], "relaxed_in": "r²SCAN+rVV10", "starting_structure": "a measured one from the Crystallography Open Database"}, "ground_state": {"method": "r²SCAN+rVV10", "program": "dft", "energy_above_hull_meV_per_atom": 88, "magnetic_order": "none"}, "notes_on_the_results": {"notes": ["Every transition is moved up by 1.35 eV, which makes the least direct gap 6.82 eV, as in HSE06. The band gap in HSE06 is 6.76 eV, and without phonons nothing is absorbed between the two.", "The transition across r²SCAN+rVV10's least direct gap, at a point near k = (0.46, 0.37, 0.21), is forbidden or nearly so: its Kane energy 2|p|²/m is under 0.01 eV. The first transition at that point whose mean Kane energy is 1 eV or more lies 1.26 eV higher.", "Some polarisation reaches 1 per μm at 6.85 eV, and at 8.12 eV all of them do, a spread of 1.26 eV. The first polarisation lies at 42° from a and the last at 8° from b, 77° apart. In between, the strongest absorption falls back to 0.84 per μm, at 7.58 eV.", "Up to 14 eV, the mean ε₂, smoothed by 0.1 eV, has a peak of 1.1 at 8.7 eV.", "The remaining notes are on the crystal's structure and ground state.", "Its volume ends 8% smaller than in the measured structure from which it began. The calculation leaves out thermal and zero-point expansion."]}, "run_times": {"this_property": ["HSE06 single point with band energies (62 atoms, 12 k-points, bands at 7 k-points): 24 s on 16 vCPUs (AMD EPYC).", "r²SCAN+rVV10 single point with independent-particle optics (62 atoms, 40 k-points, 20-point k-mesh for the optics, 206 bands, k·p interpolation between the k-points): 35 s on 16 vCPUs (AMD EPYC).", "r²SCAN+rVV10 single point with independent-particle optics (62 atoms, 40 k-points, 1 k-point for the optics, 92 empty bands): 24 s on 16 vCPUs (AMD EPYC).", "Together these used 22 vCPU-minutes."]}}